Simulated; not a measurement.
{"formula": "Bi2CuScS5", "space_group": "Cmc2_1", "property": "spontaneous polarisation and its reversal", "method": {"name": "r²SCAN, with a search for a non-polar structure from which the Berry phase could be followed, at 0 K", "program": "The DFT code, with our own scripts for that search", "known_error": "In our tests on eight crystals a second program repeated the reference's energy within about 4 meV per atom, but those references all had sound paths to their crystals, and lay less than 200 meV per atom above them."}, "notes": ["The reference was relaxed with its symmetry held, and is given with its own axes, origin and order of sites.", "The search went on to far references, which take a large shear, or a shift of over 1.2 Å for some atom or 0.56 Å as a root mean square.", "References were sought only in the crystal's primitive cell. An antipolar order that needs a larger cell wasn't tried, and could lie far lower, even below the crystal.", "Where a cation has a lone pair, as Pb, Bi and Sn can, r²SCAN can greatly overstate the polar distortion, as it did in PbTiO₃ and Sn₂P₂S₆.", "Spin–orbit coupling, which the path leaves out, may narrow the gap along it, and if it closes the gap the polarisation doesn't hold.", "The remaining notes are on the crystal's structure and ground state.", "r²SCAN puts Cu's and Ag's filled d levels too high, so such a compound's gap is typically 0.6 to 1.1 eV too narrow, and can close.", "With spin–orbit coupling a gap in r²SCAN is usually too narrow, so it needn't be nearer the real one than the gap without."], "caution": "Some of these results are doubtful; see the notes after them.", "structure": {"cell": {"a": 3.858, "b": 18.015, "c": 11.898}, "sites": [["Bi", "4a", 0, 0.092, 0], ["Bi", "4a", 0, 0.1474, 0.4049], ["Cu", "4a", 0, 0.4264, 0.1854], ["Sc", "4a", 0, 0.1989, 0.7363], ["S", "4a", 0, 0.0593, 0.7858], ["S", "4a", 0, 0.2911, 0.389], ["S", "4a", 0, 0.3099, 0.0961], ["S", "4a", 0, 0.3462, 0.7497], ["S", "4a", 0, 0.4934, 0.0234]], "relaxed_in": "r²SCAN", "starting_structure": "a calculated one from the Alexandria database"}, "values": {"spontaneous_polarisation_μC_per_cm2": null, "switching_barrier_upper_bound_meV_per_atom": null, "polar_well_depth_upper_bound_meV_per_atom": null, "ideal_switching_field_upper_bound_MV_per_cm": null, "reference_energy_above_the_crystal_meV_per_atom": 121, "reference_structure": {"space_group": "Cmcm", "cell": {"a": 3.858, "b": 17.078, "c": 11.633}, "sites": [["Bi", "8f", 0, 0.398, 0.0826], ["Cu", "4c", 0, 0.0803, 0.25], ["Sc", "4c", 0, 0.6961, 0.25], ["S", "4a", 0, 0, 0], ["S", "4c", 0, 0.5119, 0.25], ["S", "4c", 0, 0.8457, 0.25], ["S", "8f", 0, 0.1846, 0.105]]}}, "ground_state": {"method": "r²SCAN", "program": "dft", "energy_above_hull_meV_per_atom": 21, "magnetic_order": "none"}, "notes_on_the_results": {"notes": ["No firm polarisation or barrier is given. The reference is a non-polar structure halfway to the reversed crystal, but on the way to it the gap closes, or falls under 0.15 eV, in r²SCAN (whose gaps are usually too narrow). Followed across the little gap that is left, its path gives a polarisation of 67.0 μC/cm² along −c and a barrier of at most 138 meV per atom, which are too unsure to be given as values. Each atom is taken straight to a nearby place of its kind in the reversed copy, so routes on which a group turns far, and most on which layers slide, aren't tried.", "With no firm path to it, a reference this high says little of how firmly the crystal is polar, and no depth is given for the polar well.", "A far one, in space group C2/c, lies 188 meV per atom above the crystal. It gives no polarisation, since it has no gap, or one under 0.15 eV, in r²SCAN (whose gaps are usually too narrow)."]}, "run_times": {"this_property": ["r²SCAN relaxation (18 atoms, 24 k-points, 12 steps): 54 s on 4 vCPUs (AMD EPYC).", "r²SCAN relaxation, 4 runs (18 atoms): from 18 s (81 k-points, 6 steps) to 53 s (270 k-points, 7 steps) on 16 vCPUs (AMD EPYC), summing to 2.6 min.", "r²SCAN single point (18 atoms, 120 k-points): 26 s on 4 vCPUs (AMD EPYC).", "r²SCAN single point with band energies, 2 runs (18 atoms, 81 k-points): 14 s (bands at 26 k-points) and 18 s (bands at 100 k-points) on 16 vCPUs (AMD EPYC).", "r²SCAN single point with Berry-phase polarisation, 12 runs (18 atoms, 147 k-points): 10 to 15 s each on 16 vCPUs (AMD EPYC), summing to 2.7 min.", "Together these used 98 vCPU-minutes."]}}